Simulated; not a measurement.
{"material": "Cmcm Zr₃AlN(010) on Fddd TiGe₂(010)", "family": "joints between two conductors", "design": {"substrate": "TiGe2", "film": "Zr3AlN", "fit": 1}, "method": "One abrupt interface between two stoichiometric slabs in vacuum, at 0 K, with the film strained to the substrate. Indices are on the axes of each space group's standard setting. Each crystal was relaxed beforehand in r²SCAN+rVV10 in VASP. The learned potential PET-MAD ranked its faces and endings, and with D3 chose the arrangement, and but for magnetic metals and some other magnets set the film's thinning and inner displacements and each slab's far face, which DFT holds as they are. r²SCAN+rVV10 in our DFT code (PAW, 480 eV, dipole correction) relaxed up to 6 Å on each side of the interface, and the same atoms of each slab alone, for up to three pairs of endings. The values are those of the pair with the highest work of separation less the cost of its two cuts, which is the potential's less what the bare slabs gain in DFT.", "check_against_measurements": {"summary": "The works were compared with published values for 30 pairs. The 6 pairs of solid elements, whose values rest on estimated surface energies, were 0.27 J/m² off (root mean square), but the 24 of a metal on a carbide, nitride or boride, mostly measured as liquid drops and then raised by 28% (the median by which the solid metals' calculated surface energies exceed their liquids' measured surface tensions), were 1.3 J/m² too high on average, and their differences hardly beat predicting none (1.15 against 1.26 J/m²). The work functions of 41 faces, nearly all of elements, were 0.31 eV off, and 0.11 eV too low on average. Works between other compounds, and the distance, are unchecked. About a fifth of the library was added after this comparison: most of its magnets, ordered alloys and semimetals, every crystal of over 24 atoms, and those with Pr, Nd or a noble gas.", "properties": {"work of separation": {"bar": "missed, with an error in a change of 1.18 J/m², against a bar of 0.45 and 1.44 for predicting no change", "least_change_taken_as_resolved": "1.45 J/m²"}, "contact potential": {"bar": "missed, with an error in a change of 0.41 eV, against a bar of 0.30 and 0.82 for predicting no change", "least_change_taken_as_resolved": "0.45 eV"}}}, "warnings": ["Nothing tests how far the two crystals would react in time, or whether this interface could be grown. Other faces, endings or oxygen contents can give very different values."], "caution": "Some of these results are doubtful; see the notes after them.", "substrate": {"formula": "TiGe2", "space_group": "Fddd", "lattice_lengths_A": [5.016, 8.589, 8.74], "face": "(010)", "cells_in_the_ending": 1, "outer_planes_before_relaxing": "Ge, Ti at 0.7 Å, Ge at 1.4 Å, Ge at 2.1 Å", "on_the_relaxed_bare_face": "each element's outermost atom lies at a depth of 0.0 Å for Ge and 0.7 Å for Ti", "bare_work_function_eV": 4.64}, "film": {"formula": "Zr3AlN", "space_group": "Cmcm", "lattice_lengths_A": [3.361, 11.527, 8.983], "face": "(010)", "cells_in_the_ending": 1, "outer_planes_before_relaxing": "Zr₂, Zr at 0.9 Å, N₂ at 1.5 Å, Zr at 2.0 Å", "on_the_relaxed_bare_face": "each element's outermost atom lies at a depth of 0.0 Å for Zr, 1.4 Å for N and 4.3 Å for Al", "note": "The lattice lengths are the unstrained crystal's, and the bare levels the strained film's.", "bare_work_function_eV": 4.08}, "fit": "3 cells of Zr₃AlN(010) on 4 of TiGe₂(010), with [001] along [001], in 87.7 Å² and 132 atoms; the film is strained by −0.5% and −2.7% in the plane and +1.6% along its normal", "values": {"work_of_separation_J_per_m2": 3.54, "shortest_distance_across_A": 2.59, "contact_potential_eV": -0.56}, "standard_errors": {}, "definitions": {"work_of_separation_J_per_m2": "The energy to part the interface into two relaxed slabs, with the film still strained.", "shortest_distance_across_A": "The shortest distance between an atom of the substrate and one of the film.", "contact_potential_eV": "The film's work function less the substrate's, on the bare faces that join."}, "search": ["the learned potential PET-MAD, with D3's dispersion, relaxed 30 placings of 3 pairs of endings, and has a work of separation of 3.81 J/m² for this one", "TiGe₂ ends, before relaxing and in one cell of its face, in Ge, Ti at 0.7 Å, Ge at 1.4 Å, Ge at 2.1 Å", "Zr₃AlN ends, before relaxing and in one cell of its face, in Zr₂, Zr at 0.9 Å, N₂ at 1.5 Å, Zr at 2.0 Å"], "other_endings": ["in the same DFT with Zr₃AlN ending in Al, Zr₂ at 1.5 Å, Zr at 2.4 Å, N₂ at 2.9 Å (the cut goes through a plane of Al₂, and leaves it partly filled, with Al), which ranks 0.97 J/m² behind: contact potential +0.04 eV and work of separation 2.54 J/m², with a bare work function of 4.69 eV for Zr₃AlN and Al–Ge nearest across (its joined cell's furthest atom, of Ge, moved 2.28 Å; less sure, for a rearranged joined cell)", "in the same DFT with Zr₃AlN ending in Al₂, Zr₂ at 1.5 Å, Zr at 2.4 Å, N₂ at 2.9 Å, which ranks 1.13 J/m² behind: contact potential −0.09 eV and work of separation 2.42 J/m², with a bare work function of 4.55 eV for Zr₃AlN and Al–Ge nearest across (its joined cell's furthest atom, of Al, moved 1.50 Å; less sure, for a rearranged joined cell and a rearranged bare slab)"], "bonding": "shortest distance across 2.59 Å (Zr–Ge, the film's atom first); contacts within 1.17 times their covalent radii and 0.7 Å of both atoms' shortest: Zr–Ge 27.4 per nm² at 2.59–3.20 Å, Zr–Ti 9.1 per nm² at 3.10–3.43 Å", "structure": {"cell_A": [[0.0, 8.74, 0.0], [-10.031, 0.0, 0.0], [0.0, 0.0, 38.4]], "symbols": "Ge Ti Ge Ge Ti Ge Ge Ti Ge Ge Ti Ge Ge Ti Ge Ge Ti Ge Ge Ti Ge Ge Ti Ge Ge Ti Ge Ge Ti Ge Ge Ti Ge Ge Ti Ge Ge Ti Ge Ge Ti Ge Ge Ti Ge Ge Ti Ge Ge Ti Ge Ge Ti Ge Ge Ti Ge Ge Ti Ge Ge Ti Ge Ge Ti Ge Ge Ti Ge Ge Ti Ge Al Al Zr Zr Zr N N Zr Zr Zr Al Al Zr Zr Zr N N Zr Zr Zr Al Al Zr Zr Zr N N Zr Zr Zr Al Al Zr Zr Zr N N Zr Zr Zr Al Al Zr Zr Zr N N Zr Zr Zr Al Al Zr Zr Zr N N Zr Zr Zr", "substrate_atoms": 72, "positions_from_the_learned_potential_A": [[-3.75, 6.56, 7.29], [-7.52, 4.37, 8.0], [-6.26, 6.55, 8.5], [-5.01, 4.36, 9.11], [-3.76, 6.55, 10.06], [-7.52, 4.37, 10.73], [-6.27, 6.56, 11.37], [-5.02, 4.37, 12.1], [-3.76, 6.55, 12.83], [-7.52, 4.37, 13.56], [-6.3, 6.55, 14.21], [-4.94, 4.45, 15.03], [-3.43, 6.65, 15.96], [-7.65, 4.38, 16.26], [-1.49, 6.55, 18.08], [-6.35, 4.59, 18.4], [-4.04, 6.44, 18.55], [-8.51, 2.08, 19.68], [-1.24, 2.19, 7.29], [-5.01, 0.0, 8.0], [-3.75, 2.18, 8.5], [-2.5, 8.73, 9.11], [-1.25, 2.18, 10.06], [-5.01, 8.74, 10.73], [-3.76, 2.19, 11.37], [-2.51, 0.0, 12.1], [-1.25, 2.18, 12.83], [-5.02, 0.0, 13.56], [-3.76, 2.19, 14.29], [-2.45, 0.04, 14.97], [-1.25, 2.16, 15.85], [-5.03, 0.0, 16.37], [-8.74, 2.17, 17.08], [-3.59, 0.41, 18.77], [-1.29, 2.18, 18.63], [-6.7, 6.57, 19.78], [-8.77, 6.56, 7.29], [-2.5, 4.37, 8.0], [-1.24, 6.55, 8.5], [-10.03, 4.36, 9.11], [-8.78, 6.55, 10.06], [-2.51, 4.37, 10.73], [-1.26, 6.56, 11.37], [-0.0, 4.37, 12.1], [-8.78, 6.55, 12.83], [-2.51, 4.37, 13.56], [-1.26, 6.57, 14.19], [-0.09, 4.38, 14.99], [-8.87, 6.56, 15.6], [-2.43, 4.36, 16.54], [-6.2, 6.53, 16.85], [-0.0, 4.34, 18.1], [-8.87, 6.57, 18.26], [-3.64, 3.74, 18.83], [-6.26, 2.19, 7.29], [-10.03, 0.0, 8.0], [-8.77, 2.18, 8.5], [-7.52, 8.73, 9.11], [-6.27, 2.18, 10.06], [-10.03, 8.74, 10.73], [-8.78, 2.19, 11.37], [-7.52, 0.0, 12.1], [-6.27, 2.18, 12.83], [0.0, 0.0, 13.56], [-8.8, 2.21, 14.25], [-7.51, 0.03, 14.95], [-6.24, 2.26, 15.75], [-9.95, 0.02, 16.28], [-3.76, 2.14, 16.98], [-7.36, 8.66, 17.89], [-6.08, 2.06, 18.71], [-0.15, 8.7, 18.77], [-1.78, 2.08, 31.11], [-0.11, 6.45, 30.87], [-0.11, 3.82, 29.54], [-0.11, 0.34, 29.53], [-1.78, 6.45, 28.61], [-1.78, 4.26, 28.08], [-1.78, 8.64, 28.08], [-1.78, 2.08, 27.49], [-0.11, 4.67, 26.6], [-0.11, 8.24, 26.59], [-0.14, 2.09, 25.2], [-1.78, 6.45, 25.12], [-1.8, 3.84, 23.65], [-1.81, 0.32, 23.69], [-0.11, 6.43, 22.87], [-0.13, 4.28, 22.16], [-0.14, 8.59, 22.24], [-3.4, 2.09, 21.35], [-1.74, 4.8, 20.61], [-1.84, 8.02, 20.74], [-5.12, 2.08, 31.11], [-3.45, 6.45, 30.87], [-3.45, 3.82, 29.54], [-3.45, 0.34, 29.53], [-5.12, 6.45, 28.61], [-5.12, 4.26, 28.08], [-5.13, 8.64, 28.08], [-5.12, 2.08, 27.49], [-3.45, 4.67, 26.6], [-3.45, 8.24, 26.59], [-3.42, 2.1, 25.23], [-5.11, 6.45, 25.13], [-5.07, 3.84, 23.73], [-5.08, 0.34, 23.75], [-3.44, 6.44, 22.85], [-3.39, 4.26, 22.19], [-3.43, 8.65, 22.24], [-6.8, 2.09, 21.79], [-5.11, 4.68, 20.88], [-5.11, 8.3, 20.87], [-8.47, 2.08, 31.11], [-6.8, 6.45, 30.87], [-6.8, 3.82, 29.54], [-6.8, 0.34, 29.53], [-8.47, 6.45, 28.61], [-8.47, 4.26, 28.08], [-8.47, 8.64, 28.08], [-8.47, 2.08, 27.49], [-6.79, 4.67, 26.6], [-6.8, 8.24, 26.59], [-6.79, 2.1, 25.2], [-8.47, 6.44, 25.14], [-8.49, 3.86, 23.72], [-8.49, 0.31, 23.77], [-6.8, 6.45, 22.89], [-6.81, 4.26, 22.29], [-6.78, 8.67, 22.35], [-0.19, 2.06, 21.7], [-8.45, 4.66, 20.74], [-8.44, 8.24, 20.86]], "relaxed_positions_A": [[-3.75, 6.56, 7.29], [-7.52, 4.37, 8.0], [-6.26, 6.55, 8.5], [-5.01, 4.36, 9.11], [-3.76, 6.55, 10.06], [-7.52, 4.37, 10.73], [-6.27, 6.56, 11.37], [-5.02, 4.37, 12.1], [-3.76, 6.55, 12.83], [-7.52, 4.37, 13.56], [-6.29, 6.55, 14.26], [-4.97, 4.43, 15.04], [-3.52, 6.61, 15.91], [-7.66, 4.37, 16.31], [-1.54, 6.47, 18.19], [-6.3, 4.58, 18.46], [-4.07, 6.42, 18.56], [-8.53, 2.09, 19.75], [-1.24, 2.19, 7.29], [-5.01, 0.0, 8.0], [-3.75, 2.18, 8.5], [-2.5, 8.73, 9.11], [-1.25, 2.18, 10.06], [-5.01, 8.74, 10.73], [-3.76, 2.19, 11.37], [-2.51, 0.0, 12.1], [-1.25, 2.18, 12.83], [-5.02, 0.0, 13.56], [-3.76, 2.19, 14.34], [-2.46, 0.02, 15.0], [-1.27, 2.16, 15.86], [-5.02, -0.02, 16.4], [-8.72, 2.16, 17.18], [-3.59, 0.41, 18.81], [-1.3, 2.14, 18.72], [-6.73, 6.57, 19.8], [-8.77, 6.56, 7.29], [-2.5, 4.37, 8.0], [-1.24, 6.55, 8.5], [-10.03, 4.36, 9.11], [-8.78, 6.55, 10.06], [-2.51, 4.37, 10.73], [-1.26, 6.56, 11.37], [-0.0, 4.37, 12.1], [-8.78, 6.55, 12.83], [-2.51, 4.37, 13.56], [-1.26, 6.57, 14.25], [-0.09, 4.38, 15.02], [-8.87, 6.55, 15.63], [-2.43, 4.38, 16.53], [-6.24, 6.52, 16.92], [-0.02, 4.32, 18.14], [-8.91, 6.58, 18.28], [-3.61, 3.76, 18.88], [-6.26, 2.19, 7.29], [-10.03, 0.0, 8.0], [-8.77, 2.18, 8.5], [-7.52, 8.73, 9.11], [-6.27, 2.18, 10.06], [-10.03, 8.74, 10.73], [-8.78, 2.19, 11.37], [-7.52, 0.0, 12.1], [-6.27, 2.18, 12.83], [0.0, 0.0, 13.56], [-8.8, 2.21, 14.31], [-7.5, 0.01, 14.95], [-6.24, 2.24, 15.78], [-9.92, 0.05, 16.28], [-3.76, 2.15, 17.03], [-7.35, 8.67, 17.91], [-6.08, 2.04, 18.76], [-0.22, 8.64, 18.75], [-1.79, 2.09, 31.18], [-0.12, 6.46, 30.95], [-0.12, 3.83, 29.61], [-0.12, 0.35, 29.61], [-1.79, 6.46, 28.68], [-1.79, 4.26, 28.15], [-1.79, 8.65, 28.15], [-1.79, 2.09, 27.56], [-0.12, 4.67, 26.67], [-0.12, 8.25, 26.67], [-0.14, 2.09, 25.26], [-1.79, 6.46, 25.17], [-1.81, 3.85, 23.72], [-1.82, 0.32, 23.74], [-0.12, 6.44, 22.9], [-0.13, 4.28, 22.23], [-0.15, 8.62, 22.3], [-3.43, 2.11, 21.4], [-1.73, 4.78, 20.7], [-1.84, 8.04, 20.78], [-5.13, 2.09, 31.18], [-3.46, 6.46, 30.95], [-3.46, 3.83, 29.61], [-3.46, 0.35, 29.61], [-5.13, 6.46, 28.68], [-5.13, 4.26, 28.15], [-5.14, 8.65, 28.15], [-5.13, 2.09, 27.56], [-3.46, 4.67, 26.67], [-3.46, 8.25, 26.67], [-3.43, 2.1, 25.3], [-5.13, 6.46, 25.17], [-5.09, 3.85, 23.78], [-5.1, 0.34, 23.8], [-3.44, 6.45, 22.89], [-3.41, 4.25, 22.26], [-3.46, 8.67, 22.28], [-6.81, 2.1, 21.81], [-5.11, 4.72, 20.94], [-5.12, 8.28, 20.91], [-8.48, 2.09, 31.18], [-6.81, 6.46, 30.95], [-6.8, 3.83, 29.61], [-6.81, 0.35, 29.61], [-8.48, 6.46, 28.68], [-8.48, 4.26, 28.15], [-8.48, 8.65, 28.15], [-8.48, 2.09, 27.56], [-6.8, 4.67, 26.67], [-6.8, 8.25, 26.67], [-6.81, 2.1, 25.27], [-8.48, 6.46, 25.19], [-8.49, 3.89, 23.77], [-8.49, 0.29, 23.8], [-6.81, 6.46, 22.9], [-6.82, 4.26, 22.34], [-6.8, 8.68, 22.38], [-0.18, 2.07, 21.77], [-8.46, 4.67, 20.79], [-8.48, 8.25, 20.88]], "largest_force_eV_per_A": 0.036}, "notes_on_the_results": {"warnings": ["The joined cell has rearranged, moving an atom of Ge in TiGe₂ by 2.8 Å, and another search could end elsewhere."]}, "run_times": ["structure search with the learned potential PET-MAD and D3 (132 atoms): 265 s on 16 vCPUs (AMD EPYC).", "r²SCAN+rVV10 relaxation of a slab in our DFT code, 7 runs (60 to 132 atoms): 41 to 725 s each on 16 vCPUs (AMD EPYC).", "r²SCAN+rVV10 single point of a slab in our DFT code, 7 runs (60 to 132 atoms): 32 to 336 s each on 16 vCPUs (AMD EPYC)."]}